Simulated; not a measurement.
{"material": "amorphous Zr₀.₈B₀.₂O₁.₆₃N₀.₁₈ on monolayer MoS₂", "family": "amorphous insulators on monolayer channels", "design": {"channel": "MoS2", "host": "Zr", "guest": "B", "share": 0.2, "nitrogen": 0.1}, "what": "one periodic stack of amorphous Zr₀.₈B₀.₂O₁.₆₃N₀.₁₈ and monolayer MoS₂, with two interfaces", "formula": "Mo12Zr33B8H8N8O70S24", "method": "A stack is periodic, with one perfect trigonal prismatic sheet of 12 formula units between the two faces of a film of the insulator. The film was melted and quenched alone by the learned potential PET-MAD, with every mass set to 25 u, and four hydrogens on each face, which extra anions balance (two H₂O in an oxide). Restraints kept it within 21 Å, the anions apart, and each hydrogen on an anion near its face. That potential, with D3's dispersion, laid the sheet on the film and set the stack's height. Then r²SCAN+rVV10 relaxed its atoms for up to about eight steps at Γ, and r²SCAN at one other k-point lined up the sheet and the film's middle by the potentials at their atoms. The insulator's edges are medians over 6 cells of the glass alone, which PET-MAD quenched and r²SCAN relaxed. They are from PBE0 with 1/ε∞ of exact exchange, in one snapshot of PET-MAD's zero-point and 300 K vibrations. The sheet is cut from the 2H crystal, as r²SCAN+rVV10 relaxes that. Its edges are the free sheet's in HSE06, each moved as spin–orbit coupling moves r²SCAN's. The code is our DFT code, but for the crystal, the spin–orbit shifts and the glass's ε∞, which are VASP's.", "check_against_measurements": {"summary": "This method failed its check, against 20 barriers for holes by photoemission on MoS₂ and WS₂ of one or more layers. A change of insulator was 1.31 eV off (root mean square), where 0.5 was allowed and predicting no change gives 1.28. The values were 1.0 eV off, and the worst, one each of TiO₂ and ZnO, 2.5 eV. Three changes of channel on silica were 0.95 eV off, against 0.57. Six conduction edges by internal photoemission were from 0.4 eV too low to 1.4 eV too high. These figures are from before hydrogen was tethered to the anions in the melt. The channel's gap, which the barrier for electrons subtracts, is unchecked, as are the density, the permittivity and the bonds.", "properties": {}}, "caveats": ["The barriers rest on the dipoles of the film's faces, which the potential and the assumed amount of hydrogen set, and the standard errors leave that out. The potential feels no long-range field, and nothing keeps a film unpolarised. So a stack's barriers are for the film's middle, between faces whose own can differ by 2 eV. An insulator that is grown on a sheet may meet it quite differently, and its screening of the sheet's gap isn't included.", "A stack has a gap if r²SCAN gives it over 0.3 eV at its one k-point. The others are averaged in, and the mean is unsound if they are the majority.", "By our own rule, a cell is partly crystallised if its cations' strongest Bragg peak is over half a perfect crystal's. Glassy ones have 0.15 to 0.4 of it, and some lie between.", "The hybrid's gaps of these glasses can miss those of real films by about 2 eV either way. Silica's is 9.9 eV against a measured 8.9 (Afanas'ev and Stesmans, 2000).", "The quick quench leaves defects in some films, such as molecules of water, or silicon with under four anions."], "against_photoemission": "This very pair wasn't compared. In the check's ZrO₂ on monolayer MoS₂, the barrier for holes is 1.51 eV below one group's measured value. In the check's ZrO₂ on multilayer MoS₂, the barrier for holes is 0.23 eV above one group's measured value. Those two groups' measurements conflict by about 1.7 eV, once the calculated change with thickness is allowed for. Nitrogen moves the valence edge, and this design may miss by another amount.", "this_stack": {"electron_barrier_ev": 1.736, "hole_barrier_ev": 1.163, "r2scan_gap_at_one_k_point_ev": 1.985}, "mean_of_all_stacks": {"electron_barrier_ev": 1.737, "hole_barrier_ev": 1.161, "percent_with_a_gap": 100.0}, "partly_crystallised": false, "strongest_bragg_peak_of_the_cations": 0.148, "closest_pair_across_without_hydrogen": {"atoms": "S–O", "angstrom": 3.11}, "hydrogens_on_no_anion": 0, "oxygens_with_two_or_more_hydrogens": 0, "quench_ps": 13.8, "structure_from_learned_potential": {"lattice_angstrom": [[11.0, 0.0, 0.0], [-5.5, 9.526, 0.0], [0.0, 0.0, 25.296]], "sites_fractional": [["Mo", 0.162, 0.6733, 0.0559], ["S", 0.8269, 0.3391, 0.995], ["S", 0.8284, 0.3402, 0.1178], ["Mo", 0.3265, 0.005, 0.056], ["S", 0.9941, 0.671, 0.9954], ["S", 0.9945, 0.6727, 0.1174], ["Mo", 0.1603, 0.172, 0.0563], ["S", 0.8262, 0.8391, 0.9951], ["S", 0.8268, 0.8395, 0.1178], ["Mo", 0.3287, 0.5066, 0.0558], ["S", 0.9938, 0.172, 0.9948], ["S", 0.9934, 0.1727, 0.1175], ["Mo", 0.4943, 0.8392, 0.0562], ["S", 0.1618, 0.5063, 0.9943], ["S", 0.163, 0.5076, 0.1163], ["Mo", 0.4944, 0.3396, 0.0565], ["S", 0.1604, 0.0056, 0.9947], ["S", 0.1601, 0.0051, 0.1176], ["Mo", 0.6603, 0.6723, 0.0565], ["S", 0.3278, 0.3391, 0.9948], ["S", 0.3272, 0.3398, 0.118], ["Mo", 0.8267, 0.0055, 0.0563], ["S", 0.4946, 0.673, 0.9947], ["S", 0.4939, 0.673, 0.1176], ["Mo", 0.6606, 0.1719, 0.0566], ["S", 0.3282, 0.8398, 0.9945], ["S", 0.3277, 0.8399, 0.1176], ["Mo", 0.8269, 0.5057, 0.0565], ["S", 0.4943, 0.1725, 0.995], ["S", 0.4919, 0.1714, 0.1174], ["Mo", 0.9934, 0.8388, 0.0563], ["S", 0.6611, 0.5062, 0.9952], ["S", 0.661, 0.5064, 0.1181], ["Mo", 0.9946, 0.3395, 0.0559], ["S", 0.6607, 0.0059, 0.9949], ["S", 0.6603, 0.0053, 0.118], ["O", 0.8961, 0.7585, 0.6741], ["O", 0.2238, 0.2161, 0.6258], ["O", 0.5936, 0.6013, 0.5995], ["O", 0.4534, 0.6174, 0.372], ["O", 0.2595, 0.9839, 0.3401], ["Zr", 0.0454, 0.0013, 0.4967], ["Zr", 0.923, 0.6143, 0.2932], ["B", 0.2078, 0.2902, 0.364], ["O", 0.8101, 0.4596, 0.4093], ["Zr", 0.9906, 0.8154, 0.5968], ["N", 0.9785, 0.7882, 0.2503], ["Zr", 0.2109, 0.7276, 0.7748], ["O", 0.7357, 0.5954, 0.3419], ["O", 0.129, 0.3789, 0.2266], ["O", 0.9236, 0.903, 0.7829], ["Zr", 0.3332, 0.9351, 0.65], ["O", 0.2382, 0.1519, 0.4712], ["O", 0.763, 0.4764, 0.8203], ["Zr", 0.5888, 0.2731, 0.6822], ["O", 0.2911, 0.6998, 0.406], ["O", 0.157, 0.9814, 0.6469], ["O", 0.1243, 0.3206, 0.5269], ["O", 0.488, 0.2655, 0.3384], ["Zr", 0.46, 0.2522, 0.2615], ["O", 0.3357, 0.5603, 0.6057], ["O", 0.3874, 0.7174, 0.7788], ["O", 0.5707, 0.0736, 0.6793], ["O", 0.9458, 0.4713, 0.6432], ["Zr", 0.2837, 0.3605, 0.4735], ["O", 0.4114, 0.5617, 0.488], ["O", 0.8088, 0.2113, 0.2407], ["O", 0.0432, 0.0945, 0.2372], ["N", 0.9393, 0.9769, 0.5771], ["O", 0.6628, 0.7256, 0.8441], ["Zr", 0.7511, 0.2936, 0.4488], ["Zr", 0.6844, 0.6291, 0.6802], ["O", 0.9949, 0.7844, 0.3505], ["O", 0.0404, 0.6872, 0.4408], ["O", 0.6638, 0.9843, 0.616], ["Zr", 0.5291, 0.7577, 0.6122], ["Zr", 0.5211, 0.4805, 0.3451], ["B", 0.6876, 0.0674, 0.6608], ["O", 0.683, 0.3342, 0.6171], ["Zr", 0.167, 0.5872, 0.6351], ["O", 0.3743, 0.1492, 0.6711], ["N", 0.6086, 0.7562, 0.6859], ["O", 0.4324, 0.37, 0.5419], ["O", 0.0905, 0.5791, 0.5572], ["O", 0.5329, 0.1825, 0.4414], ["Zr", 0.8827, 0.0674, 0.7561], ["O", 0.4138, 0.3618, 0.4139], ["O", 0.4006, 0.0243, 0.5786], ["O", 0.9998, 0.715, 0.7713], ["O", 0.1821, 0.7242, 0.8508], ["O", 0.6878, 0.9591, 0.7805], ["O", 0.8753, 0.224, 0.4029], ["O", 0.9288, 0.3599, 0.5011], ["Zr", 0.5782, 0.7577, 0.7703], ["O", 0.2781, 0.5976, 0.2682], ["B", 0.2514, 0.1214, 0.6483], ["Zr", 0.3503, 0.1431, 0.4001], ["N", 0.9074, 0.0229, 0.3273], ["O", 0.1003, 0.3607, 0.6589], ["O", 0.7048, 0.3913, 0.5125], ["O", 0.9305, 0.747, 0.8854], ["Zr", 0.392, 0.4175, 0.6124], ["Zr", 0.8344, 0.6909, 0.8179], ["N", 0.9278, 0.8821, 0.4368], ["O", 0.262, 0.1022, 0.2442], ["Zr", 0.9592, 0.3691, 0.7137], ["O", 0.7988, 0.4203, 0.2622], ["Zr", 0.1662, 0.7362, 0.5027], ["Zr", 0.7668, 0.0078, 0.54], ["Zr", 0.8469, 0.0004, 0.4052], ["O", 0.1293, 0.5688, 0.7207], ["Zr", 0.9993, 0.154, 0.6339], ["B", 0.1629, 0.5174, 0.24], ["N", 0.1473, 0.3465, 0.4048], ["O", 0.9735, 0.2651, 0.7763], ["O", 0.8386, 0.6175, 0.5679], ["O", 0.7705, 0.3776, 0.7342], ["Zr", 0.1808, 0.8021, 0.3793], ["Zr", 0.2434, 0.5465, 0.346], ["O", 0.0641, 0.5554, 0.227], ["N", 0.8271, 0.1432, 0.6836], ["O", 0.907, 0.2272, 0.5743], ["O", 0.5993, 0.213, 0.2304], ["Zr", 0.0463, 0.8849, 0.7258], ["Zr", 0.8489, 0.6688, 0.4125], ["Zr", 0.9516, 0.1804, 0.275], ["O", 0.5158, 0.4189, 0.6745], ["O", 0.2941, 0.9472, 0.4417], ["Zr", 0.4715, 0.7303, 0.4451], ["O", 0.6717, 0.6229, 0.7587], ["Zr", 0.4541, 0.0309, 0.5035], ["O", 0.6593, 0.0981, 0.5062], ["Zr", 0.0648, 0.974, 0.2983], ["O", 0.2836, 0.3799, 0.3239], ["O", 0.5611, 0.2947, 0.7738], ["O", 0.51, 0.4471, 0.2661], ["O", 0.1389, 0.7592, 0.6335], ["O", 0.0213, 0.0625, 0.7019], ["O", 0.6173, 0.8099, 0.5365], ["O", 0.9127, 0.0888, 0.4822], ["B", 0.7382, 0.2838, 0.2445], ["Zr", 0.6394, 0.5303, 0.5262], ["B", 0.9916, 0.2977, 0.5296], ["O", 0.3725, 0.7767, 0.6491], ["O", 0.2475, 0.9024, 0.7326], ["O", 0.3847, 0.8188, 0.502], ["B", 0.0074, 0.3055, 0.3821], ["O", 0.1023, 0.6281, 0.3313], ["Zr", 0.8624, 0.4379, 0.5703], ["N", 0.1129, 0.8692, 0.5322], ["O", 0.6776, 0.6171, 0.4576], ["O", 0.645, 0.8959, 0.4203], ["O", 0.0226, 0.3518, 0.3301], ["B", 0.7067, 0.39, 0.7804], ["O", 0.1789, 0.1548, 0.3627], ["H", 0.2124, 0.3719, 0.2321], ["H", 0.1933, 0.1198, 0.2246], ["H", 0.9887, 0.4846, 0.2059], ["H", 0.9745, 0.7944, 0.2105], ["H", 0.5022, 0.308, 0.7984], ["H", 0.1072, 0.727, 0.8698], ["H", 0.6725, 0.7783, 0.8757], ["H", 0.935, 0.7746, 0.9216]]}, "structure_after_r2scan": {"lattice_angstrom": [[11.0, 0.0, 0.0], [-5.5, 9.526, 0.0], [0.0, 0.0, 25.296]], "sites_fractional": [["Mo", 0.174, 0.6959, 0.0565], ["S", 0.8389, 0.3616, 0.9951], ["S", 0.8402, 0.3631, 0.1186], ["Mo", 0.3391, 0.0283, 0.0567], ["S", 0.0072, 0.695, 0.9953], ["S", 0.0068, 0.6947, 0.1183], ["Mo", 0.1724, 0.195, 0.0568], ["S", 0.8391, 0.8623, 0.9956], ["S", 0.8395, 0.8619, 0.1189], ["Mo", 0.3402, 0.5286, 0.0563], ["S", 0.0058, 0.1951, 0.9951], ["S", 0.006, 0.1958, 0.1186], ["Mo", 0.5065, 0.8623, 0.057], ["S", 0.1733, 0.5287, 0.9946], ["S", 0.1747, 0.5297, 0.1173], ["Mo", 0.5062, 0.3621, 0.0567], ["S", 0.1724, 0.0282, 0.995], ["S", 0.1724, 0.0282, 0.1185], ["Mo", 0.6728, 0.6949, 0.057], ["S", 0.3393, 0.3612, 0.9949], ["S", 0.3395, 0.3619, 0.1186], ["Mo", 0.8394, 0.0292, 0.0571], ["S", 0.5071, 0.696, 0.995], ["S", 0.506, 0.6949, 0.1186], ["Mo", 0.6727, 0.1954, 0.0573], ["S", 0.3404, 0.8625, 0.9949], ["S", 0.3395, 0.8621, 0.1188], ["Mo", 0.8395, 0.5286, 0.0567], ["S", 0.5064, 0.1952, 0.9952], ["S", 0.5046, 0.1953, 0.1184], ["Mo", 0.0063, 0.8617, 0.0569], ["S", 0.6728, 0.5287, 0.995], ["S", 0.673, 0.5283, 0.1188], ["Mo", 0.0064, 0.3622, 0.0566], ["S", 0.6729, 0.0293, 0.9954], ["S", 0.6726, 0.0287, 0.1191], ["O", 0.8809, 0.7577, 0.6742], ["O", 0.2145, 0.2105, 0.628], ["O", 0.5766, 0.5958, 0.5955], ["O", 0.4635, 0.6161, 0.3761], ["O", 0.2705, 0.9819, 0.3444], ["Zr", 0.0439, 0.9933, 0.4965], ["Zr", 0.939, 0.6143, 0.2934], ["B", 0.2194, 0.2912, 0.3643], ["O", 0.817, 0.4562, 0.4052], ["Zr", 0.9779, 0.8045, 0.5974], ["N", 0.9971, 0.7895, 0.2514], ["Zr", 0.1875, 0.7142, 0.7764], ["O", 0.7434, 0.5968, 0.3412], ["O", 0.1557, 0.3863, 0.2276], ["O", 0.8987, 0.8887, 0.7825], ["Zr", 0.3158, 0.9227, 0.6514], ["O", 0.2373, 0.1465, 0.4719], ["O", 0.7394, 0.4622, 0.8167], ["Zr", 0.5779, 0.2585, 0.6772], ["O", 0.2992, 0.6958, 0.4129], ["O", 0.1427, 0.9741, 0.6481], ["O", 0.1248, 0.3276, 0.5244], ["O", 0.502, 0.264, 0.3427], ["Zr", 0.4756, 0.2425, 0.2659], ["O", 0.3182, 0.5461, 0.6041], ["O", 0.3638, 0.7037, 0.7769], ["O", 0.5552, 0.0568, 0.6766], ["O", 0.9298, 0.4594, 0.642], ["Zr", 0.2829, 0.3527, 0.4744], ["O", 0.4303, 0.5512, 0.4914], ["O", 0.841, 0.2318, 0.2349], ["O", 0.0664, 0.0986, 0.2389], ["N", 0.9339, 0.9714, 0.5773], ["O", 0.6326, 0.7054, 0.8401], ["Zr", 0.7526, 0.2932, 0.4472], ["Zr", 0.6712, 0.6231, 0.6754], ["O", 0.0057, 0.7811, 0.3514], ["O", 0.0438, 0.682, 0.442], ["O", 0.6523, 0.9722, 0.6121], ["Zr", 0.5103, 0.7473, 0.6063], ["Zr", 0.5295, 0.4777, 0.3462], ["B", 0.6729, 0.052, 0.6578], ["O", 0.6691, 0.3044, 0.6106], ["Zr", 0.152, 0.5753, 0.6351], ["O", 0.3618, 0.1384, 0.6727], ["N", 0.5838, 0.7418, 0.6812], ["O", 0.4268, 0.3537, 0.5423], ["O", 0.0828, 0.5758, 0.5581], ["O", 0.5341, 0.1761, 0.4435], ["Zr", 0.8613, 0.055, 0.7559], ["O", 0.415, 0.3569, 0.4151], ["O", 0.3829, 0.012, 0.5795], ["O", 0.9805, 0.7058, 0.7713], ["O", 0.1551, 0.7053, 0.8527], ["O", 0.6636, 0.9428, 0.7763], ["O", 0.8822, 0.2253, 0.4022], ["O", 0.923, 0.3575, 0.5018], ["Zr", 0.5539, 0.742, 0.7658], ["O", 0.2953, 0.6029, 0.2722], ["B", 0.24, 0.1133, 0.6496], ["Zr", 0.3554, 0.1392, 0.4028], ["N", 0.9188, 0.0251, 0.3262], ["O", 0.0853, 0.351, 0.6603], ["O", 0.7057, 0.4022, 0.5069], ["O", 0.8971, 0.7316, 0.8849], ["Zr", 0.3814, 0.4077, 0.6101], ["Zr", 0.8088, 0.6759, 0.8154], ["N", 0.9316, 0.8823, 0.4341], ["O", 0.2787, 0.0899, 0.2468], ["Zr", 0.9412, 0.3582, 0.7128], ["O", 0.8095, 0.4248, 0.2607], ["Zr", 0.1692, 0.7336, 0.5041], ["Zr", 0.7674, 0.002, 0.5378], ["Zr", 0.8507, 0.0014, 0.4037], ["O", 0.108, 0.5572, 0.7213], ["Zr", 0.9887, 0.1441, 0.6352], ["B", 0.1826, 0.5208, 0.2432], ["N", 0.153, 0.3414, 0.4049], ["O", 0.9477, 0.2524, 0.776], ["O", 0.8161, 0.6075, 0.5726], ["O", 0.7524, 0.3682, 0.7305], ["Zr", 0.1897, 0.7977, 0.3826], ["Zr", 0.2564, 0.5482, 0.35], ["O", 0.0783, 0.5524, 0.2307], ["N", 0.8113, 0.1278, 0.6819], ["O", 0.9073, 0.2192, 0.5729], ["O", 0.6168, 0.2067, 0.2334], ["Zr", 0.0308, 0.8783, 0.7266], ["Zr", 0.8545, 0.6662, 0.4115], ["Zr", 0.9686, 0.1824, 0.2729], ["O", 0.5149, 0.4095, 0.6683], ["O", 0.2966, 0.9395, 0.447], ["Zr", 0.4868, 0.7288, 0.4504], ["O", 0.6536, 0.6126, 0.7537], ["Zr", 0.4575, 0.0264, 0.5071], ["O", 0.6629, 0.0979, 0.5075], ["Zr", 0.0788, 0.9746, 0.3001], ["O", 0.297, 0.384, 0.3252], ["O", 0.5422, 0.2714, 0.7707], ["O", 0.5167, 0.4345, 0.2675], ["O", 0.1197, 0.7484, 0.6371], ["O", 0.0129, 0.06, 0.7053], ["O", 0.6188, 0.8018, 0.5303], ["O", 0.9163, 0.0856, 0.4812], ["B", 0.7575, 0.2892, 0.2431], ["Zr", 0.624, 0.5305, 0.5218], ["B", 0.9894, 0.2972, 0.5294], ["O", 0.3546, 0.7651, 0.6443], ["O", 0.2306, 0.8908, 0.7341], ["O", 0.3906, 0.813, 0.509], ["B", 0.0148, 0.3038, 0.3812], ["O", 0.1169, 0.628, 0.3341], ["Zr", 0.8479, 0.4323, 0.569], ["N", 0.0961, 0.8533, 0.5321], ["O", 0.6811, 0.6232, 0.4533], ["O", 0.6485, 0.8979, 0.4206], ["O", 0.0332, 0.3504, 0.3292], ["B", 0.685, 0.374, 0.777], ["O", 0.1915, 0.1561, 0.3612], ["H", 0.2383, 0.3793, 0.2357], ["H", 0.2178, 0.1113, 0.2247], ["H", 0.0025, 0.4752, 0.2117], ["H", 0.9947, 0.7998, 0.2115], ["H", 0.4788, 0.2745, 0.796], ["H", 0.0819, 0.7106, 0.8719], ["H", 0.6344, 0.7538, 0.872], ["H", 0.8994, 0.7774, 0.9174]]}, "definitions": "The barrier for holes is the channel's valence edge less the insulator's, and that for electrons is the insulator's conduction edge less the channel's. By our own rule, the glass's valence edge passes over one filled level for every 20 anions, which in oxides usually puts it 0.2 to 0.7 eV under the highest, and with nitrogen can put it further. Its conduction edge passes over up to as many empty levels that are spread over fewer than ten atoms.", "run_times": ["r²SCAN and HSE06 on the channel in our DFT code, 2 runs (3 to 12 atoms): 8 to 30 s each on 16 vCPUs (AMD EPYC, Intel Xeon).", "melt, quench and vibrations of the glass with PET-MAD, 6 runs (104 atoms): 1,571 to 3,755 s each on 4 vCPUs (AMD EPYC).", "r²SCAN relaxation of the glass in our DFT code, 6 runs (104 atoms): 183 to 572 s each on 16 vCPUs (AMD EPYC).", "levels of the glass in our DFT code, once with HSE06 and twice with dielectric-dependent PBE0, 6 runs (104 atoms): 199 to 357 s each on 16 vCPUs (AMD EPYC, Intel Xeon).", "melt and quench of the film with PET-MAD, 16 runs (127 atoms): 1,242 to 2,470 s each on 4 vCPUs (AMD EPYC, Intel Xeon).", "relaxation of the sheet on the film with PET-MAD and D3, 16 runs (163 atoms): 419 to 796 s each on 4 vCPUs (AMD EPYC).", "r²SCAN+rVV10 relaxation of the stack in our DFT code, 16 runs (163 atoms): 75 to 118 s each on 16 vCPUs (AMD EPYC, Intel Xeon)."]}